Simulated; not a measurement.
{"material": "amorphous SiO₂/largely crystalline HfO₂ with an oxide layer of 75% Ta and 25% Pr", "family": "dipole layers between amorphous silica and largely crystalline hafnia", "design": {"dopant": "Pr", "codopant": "Ta", "share": 75}, "added_cations_1e14_per_cm2": {"Pr": 1.81, "Ta": 5.44}, "method": "Learned potentials made this structure. NEP89 quenched the two films, and PET-MAD relaxed them, and then, with every mass set to 25 u, melted the middle of the stack at 5000 K, held it at 3200 K for 4.5 ps, cooled it to 1400 K in 9 ps and then to 100 K, and relaxed it. r²SCAN in our DFT code at 500 eV (PAW, Γ point, dipole correction) then relaxed it for up to 12 steps, towards 0.12 eV/Å. Atoms tagged 0 stayed where the potentials put them, and those tagged 2 moved as one body. The undoped stacks' and crystalline oxides' values were calculated beforehand in our DFT code, with the same PAW files. A threshold shift is the vacuum step of a blank, which is the same stack with a layer of HfO₂, less this stack's. The learned potential is poor for open 4f shells, so it melted La in place of Pr, and only the DFT relaxation tells the two apart. There Pr is trivalent, with its 4f electrons held in the core, so their levels are left out of the gap.", "check_against_measurements": "This method missed its check: for six elements, differences between mean shifts were 0.32 V off, where 0.25 was allowed and predicting no change gives 0.44. That supports a large change's direction, and not its size. The other quantities are unchecked. No measured shift was compared for Pr.", "limits": "There is no silicon channel, gate metal or fixed charge, and the layer was put at the interface by hand. The potentials have no explicit long-range electrostatics. PET-MAD's energies favour large dipoles more than r²SCAN's do, so it probably exaggerates differences between layers. The slab's free faces can set its gap. The melt's height is fixed by an assumed volume for each oxide, which the added thickness mostly repeats.", "note": "This is one small glass. Its step scatters from glass to glass by 0.6 to 1.2 V, depending on the layer, so only the mean of many is a prediction. A state's shares are as our DFT code divides it among the atoms, and another division would give other shares.", "caution": "Some of these results are doubtful; see the notes after them.", "zero_of_the_shifts": "The blank only adds HfO₂ to HfO₂, which should shift nothing, yet its vacuum step lies 0.26 ± 0.05 V from that of the stack with no layer, for an unknown cause. So the zero of these shifts is unsure by about that much, and those from the blank were mostly more negative than the measured ones. This layer's mean shift is negative from the blank and positive from the stack with no layer, so the calculation doesn't show which way it moves a threshold.", "threshold_shift_of_all_cells_V": {"mean": -0.26, "standard_error": 0.074, "cells": 127, "mean_from_the_stack_with_no_layer": 0.009}, "r2SCAN": {"vacuum_step_hafnia_less_silica_eV": -0.995, "slab_gap_eV": 3.677, "highest_filled_state_shares": {"O": 0.95, "Si": 0.02, "Hf": 0.02, "Pr": 0.0, "Ta": 0.0}, "lowest_empty_state_shares": {"O": 0.34, "Si": 0.0, "Hf": 0.05, "Pr": 0.0, "Ta": 0.61}, "threshold_shift_V": -0.623, "largest_force_left_eV_per_angstrom": 0.051, "dopants": {"Pr": {"effective_coordination_number": 6.15, "oxygen_bond_angstrom": 2.433, "share_of_its_oxygens_on_Si": 0.38, "share_of_its_oxygens_on_Hf": 0.46}, "Ta": {"effective_coordination_number": 4.79, "oxygen_bond_angstrom": 1.928, "share_of_its_oxygens_on_Si": 0.16, "share_of_its_oxygens_on_Hf": 0.56}}, "Si_O_Si_bridges": 44, "oxygens_on_one_Si": 8, "O_O_bonds": 0}, "structure_from_the_learned_potentials": {"cell_angstrom": [10.5, 10.5, 30.0], "elements": "O O O O Si O Si O O O O O Si O O Si Si Si O Si Si O O O Si O Si O O Si O O O Si O O O O O Si Si O O Si O O O O O Si Si O O O O O O Si Si O Si O O O Si Si O O Si O O Si O O Hf Hf O O O O O O O O O Hf Hf O Hf O Hf Hf Hf Hf O O Hf O Hf O O O O O O O O Hf Hf O Hf Hf Hf O O O Hf O O O O O O Hf O Hf O O O O O O Hf Hf O O O Hf O O O O Hf Hf O O Pr Ta O O O Ta O Ta O Ta O O O O O O O O O Ta Ta Pr O O", "tags": "10110000110111101011100100001110110111110001000101110100000011100101001011211212112221121211122221221211121222221122222121121111121221211112221211111111111111111111111111", "positions_angstrom": [[3.21, 8.998, 9.299], [8.443, 6.073, 7.927], [5.069, 7.974, 13.206], [5.233, 0.403, 12.032], [9.724, 2.888, 8.408], [2.887, 0.908, 8.113], [4.263, 3.494, 7.08], [10.034, 6.24, 5.917], [0.848, 9.442, 10.165], [2.766, 0.968, 10.497], [4.219, 4.968, 6.414], [8.899, 6.126, 10.712], [3.654, 1.69, 9.274], [4.45, 7.268, 10.776], [9.151, 5.175, 13.392], [7.697, 0.242, 5.938], [9.364, 3.535, 13.544], [8.454, 5.959, 6.294], [7.08, 1.772, 11.135], [1.493, 6.546, 11.805], [8.362, 1.858, 15.97], [3.634, 6.554, 8.275], [2.22, 6.694, 6.111], [8.431, 2.887, 14.675], [1.938, 1.7, 7.026], [7.77, 4.581, 5.704], [6.352, 8.117, 6.198], [4.83, 7.526, 6.053], [7.639, 4.085, 9.864], [6.074, 0.616, 10.668], [5.688, 10.078, 14.534], [3.028, 2.708, 6.324], [8.92, 8.786, 9.096], [8.697, 5.259, 9.343], [8.655, 2.882, 7.221], [9.199, 1.97, 9.634], [4.491, 7.018, 18.98], [2.765, 6.773, 12.766], [0.706, 5.116, 11.76], [8.229, 2.76, 10.674], [7.491, 9.409, 8.581], [9.236, 10.458, 5.494], [0.541, 7.594, 8.012], [2.413, 9.862, 10.455], [6.641, 9.567, 5.466], [3.904, 3.24, 8.673], [10.012, 4.357, 9.043], [6.776, 9.836, 9.984], [6.643, 8.289, 7.78], [3.34, 7.399, 9.588], [6.226, 8.532, 14.175], [0.946, 7.495, 15.301], [7.672, 0.173, 7.572], [0.09, 7.325, 12.354], [0.144, 10.117, 7.779], [0.609, 8.67, 5.611], [5.844, 3.1, 6.91], [0.024, 8.908, 8.86], [0.727, 7.261, 6.411], [7.322, 1.73, 5.386], [9.773, 5.898, 12.072], [8.44, 0.304, 15.51], [1.953, 6.882, 10.289], [1.306, 0.767, 5.854], [0.179, 10.134, 6.149], [3.866, 7.843, 12.191], [0.671, 2.4, 7.827], [5.337, 3.139, 18.686], [3.73, 6.478, 6.678], [7.495, 7.1, 5.652], [5.156, 1.214, 9.499], [7.357, 3.101, 6.292], [5.036, 5.238, 20.923], [1.479, 5.429, 17.354], [7.392, 7.117, 24.186], [1.058, 0.216, 20.525], [7.554, 5.399, 20.904], [8.539, 1.867, 24.614], [6.153, 7.704, 15.608], [8.866, 3.619, 22.801], [3.722, 9.286, 17.058], [2.286, 1.874, 20.694], [3.289, 5.364, 24.612], [0.892, 3.614, 22.608], [0.853, 8.867, 24.567], [3.806, 1.915, 19.299], [9.026, 1.985, 19.179], [8.541, 8.865, 24.614], [6.37, 3.582, 20.473], [6.14, 3.619, 22.601], [0.956, 7.247, 20.476], [1.244, 3.7, 20.524], [3.65, 8.848, 19.207], [7.392, 3.617, 24.188], [3.295, 8.871, 24.61], [6.099, 8.869, 24.555], [4.731, 8.869, 23.081], [2.378, 0.268, 18.715], [9.983, 8.868, 23.092], [3.294, 1.868, 24.61], [2.201, 5.62, 20.325], [3.611, 3.617, 22.793], [10.296, 5.437, 21.025], [10.341, 8.87, 17.221], [7.742, 0.243, 18.782], [3.615, 7.118, 22.801], [5.002, 0.045, 19.053], [4.731, 1.869, 23.08], [7.395, 0.116, 24.187], [0.85, 1.869, 24.569], [9.982, 1.868, 23.093], [2.144, 3.616, 24.191], [6.482, 0.018, 20.484], [6.828, 1.969, 16.573], [8.864, 7.12, 22.796], [6.094, 5.368, 24.558], [2.144, 7.117, 24.192], [6.141, 7.116, 22.599], [0.894, 7.12, 22.607], [4.963, 8.771, 20.901], [3.614, 0.12, 22.794], [2.019, 7.518, 18.492], [7.509, 1.808, 20.699], [2.149, 0.117, 24.192], [10.268, 1.905, 20.968], [6.109, 6.928, 20.428], [7.812, 3.664, 19.01], [2.748, 3.673, 19.017], [4.982, 1.908, 20.948], [0.847, 5.372, 24.559], [9.19, 6.326, 16.514], [8.537, 5.37, 24.61], [4.728, 5.367, 23.083], [9.061, 9.098, 18.921], [6.098, 1.87, 24.554], [5.082, 2.484, 14.669], [9.938, 7.048, 19.028], [8.925, 5.263, 19.486], [10.184, 8.933, 20.882], [8.867, 0.117, 22.801], [0.893, 0.116, 22.612], [6.142, 0.117, 22.601], [5.421, 3.439, 16.604], [9.978, 5.371, 23.086], [2.231, 8.938, 20.63], [0.376, 3.013, 13.899], [9.75, 9.115, 14.596], [0.486, 7.093, 16.984], [7.776, 8.466, 17.408], [4.12, 4.938, 17.071], [7.737, 8.473, 13.696], [3.016, 5.564, 18.426], [2.972, 9.206, 11.873], [7.344, 6.615, 16.749], [9.035, 3.096, 12.02], [4.537, 1.03, 13.714], [3.12, 0.236, 14.79], [1.05, 0.891, 15.904], [10.245, 0.261, 19.042], [7.149, 6.283, 18.597], [6.689, 4.916, 16.205], [7.436, 8.664, 20.253], [0.461, 0.181, 13.216], [2.949, 1.902, 13.01], [3.832, 1.736, 17.044], [1.417, 1.43, 14.048], [2.675, 0.314, 16.778], [6.301, 10.148, 16.898], [9.326, 2.205, 17.179], [10.321, 3.727, 19.16]]}, "structure_after_r2SCAN": {"cell_angstrom": [10.5, 10.5, 30.0], "elements": "O O O O Si O Si O O O O O Si O O Si Si Si O Si Si O O O Si O Si O O Si O O O Si O O O O O Si Si O O Si O O O O O Si Si O O O O O O Si Si O Si O O O Si Si O O Si O O Si O O Hf Hf O O O O O O O O O Hf Hf O Hf O Hf Hf Hf Hf O O Hf O Hf O O O O O O O O Hf Hf O Hf Hf Hf O O O Hf O O O O O O Hf O Hf O O O O O O Hf Hf O O O Hf O O O O Hf Hf O O Pr Ta O O O Ta O Ta O Ta O O O O O O O O O Ta Ta Pr O O", "tags": "10110000110111101011100100001110110111110001000101110100000011100101001011211212112221121211122221221211121222221122222121121111121221211112221211111111111111111111111111", "positions_angstrom": [[3.195, 9.025, 9.262], [8.443, 6.073, 7.927], [5.167, 8.123, 13.116], [5.211, 0.456, 11.984], [9.724, 2.888, 8.408], [2.887, 0.908, 8.113], [4.263, 3.494, 7.08], [10.034, 6.24, 5.917], [0.844, 9.455, 10.159], [2.759, 0.992, 10.479], [4.219, 4.968, 6.414], [8.998, 6.186, 10.676], [3.657, 1.694, 9.265], [4.505, 7.34, 10.729], [9.169, 5.265, 13.334], [7.697, 0.242, 5.938], [9.36, 3.636, 13.531], [8.454, 5.959, 6.294], [7.055, 1.829, 11.103], [1.582, 6.579, 11.825], [8.301, 2.044, 15.966], [3.634, 6.554, 8.275], [2.22, 6.694, 6.111], [8.391, 3.048, 14.659], [1.938, 1.7, 7.026], [7.77, 4.581, 5.704], [6.352, 8.117, 6.198], [4.83, 7.526, 6.053], [7.658, 4.141, 9.894], [6.077, 0.648, 10.64], [5.69, 10.267, 14.487], [3.028, 2.708, 6.324], [8.919, 8.779, 9.083], [8.724, 5.288, 9.346], [8.655, 2.882, 7.221], [9.194, 1.993, 9.644], [4.412, 7.208, 18.904], [2.88, 6.809, 12.753], [0.781, 5.154, 11.777], [8.233, 2.8, 10.682], [7.491, 9.409, 8.581], [9.236, 10.458, 5.494], [0.541, 7.594, 8.012], [2.408, 9.884, 10.433], [6.641, 9.567, 5.466], [3.904, 3.24, 8.673], [10.012, 4.357, 9.043], [6.794, 9.858, 9.986], [6.643, 8.289, 7.78], [3.366, 7.434, 9.571], [6.251, 8.733, 14.14], [0.934, 7.75, 15.252], [7.672, 0.173, 7.572], [0.188, 7.378, 12.338], [0.144, 10.117, 7.779], [0.609, 8.67, 5.611], [5.844, 3.1, 6.91], [0.024, 8.908, 8.86], [0.727, 7.261, 6.411], [7.322, 1.73, 5.386], [9.856, 5.971, 12.046], [8.349, 0.49, 15.524], [2.006, 6.9, 10.296], [1.306, 0.767, 5.854], [0.179, 10.134, 6.149], [3.937, 7.913, 12.154], [0.671, 2.4, 7.827], [5.261, 3.337, 18.619], [3.73, 6.478, 6.678], [7.495, 7.1, 5.652], [5.158, 1.198, 9.448], [7.357, 3.101, 6.292], [4.962, 5.431, 20.845], [1.391, 5.621, 17.288], [7.313, 7.306, 24.117], [0.993, 0.404, 20.464], [7.485, 5.599, 20.843], [8.46, 2.056, 24.545], [6.086, 7.917, 15.568], [8.787, 3.807, 22.732], [3.702, 9.47, 16.974], [2.214, 2.059, 20.614], [3.21, 5.552, 24.542], [0.813, 3.803, 22.539], [0.774, 9.055, 24.498], [3.729, 2.109, 19.218], [8.958, 2.176, 19.136], [8.462, 9.054, 24.545], [6.292, 3.773, 20.408], [6.061, 3.808, 22.532], [0.882, 7.436, 20.413], [1.172, 3.895, 20.458], [3.584, 9.039, 19.142], [7.313, 3.806, 24.118], [3.216, 9.059, 24.541], [6.02, 9.057, 24.486], [4.652, 9.058, 23.012], [2.317, 0.437, 18.644], [9.904, 9.056, 23.023], [3.215, 2.056, 24.541], [2.128, 5.82, 20.244], [3.532, 3.806, 22.724], [10.225, 5.632, 20.958], [10.255, 9.074, 17.156], [7.678, 0.437, 18.733], [3.536, 7.306, 22.732], [4.945, 0.233, 18.968], [4.652, 2.058, 23.011], [7.316, 0.304, 24.118], [0.771, 2.057, 24.5], [9.904, 2.057, 23.024], [2.066, 3.804, 24.122], [6.405, 0.217, 20.417], [6.773, 2.17, 16.579], [8.785, 7.309, 22.727], [6.015, 5.557, 24.489], [2.066, 7.306, 24.122], [6.062, 7.304, 22.53], [0.814, 7.309, 22.538], [4.885, 8.966, 20.824], [3.535, 0.309, 22.725], [1.946, 7.725, 18.41], [7.435, 2.0, 20.647], [2.07, 0.305, 24.123], [10.202, 2.098, 20.904], [6.041, 7.119, 20.36], [7.742, 3.856, 18.962], [2.678, 3.87, 18.959], [4.901, 2.094, 20.87], [0.768, 5.56, 24.49], [9.131, 6.554, 16.421], [8.458, 5.559, 24.541], [4.649, 5.555, 23.014], [8.991, 9.296, 18.867], [6.02, 2.059, 24.485], [5.103, 2.679, 14.597], [9.877, 7.236, 18.953], [8.853, 5.459, 19.429], [10.112, 9.116, 20.808], [8.788, 0.306, 22.732], [0.814, 0.305, 22.542], [6.063, 0.305, 22.532], [5.366, 3.645, 16.545], [9.9, 5.559, 23.017], [2.162, 9.122, 20.564], [0.371, 3.127, 13.901], [9.773, 9.411, 14.606], [0.429, 7.301, 16.914], [7.697, 8.662, 17.369], [4.03, 5.113, 16.989], [7.78, 8.663, 13.726], [2.937, 5.754, 18.347], [2.986, 9.234, 11.838], [7.288, 6.831, 16.688], [9.038, 3.118, 12.03], [4.556, 1.227, 13.641], [3.148, 0.471, 14.732], [0.98, 0.869, 15.74], [10.185, 0.45, 18.986], [7.081, 6.482, 18.538], [6.626, 5.122, 16.166], [7.359, 8.856, 20.196], [0.49, 0.324, 13.074], [2.976, 2.068, 12.904], [3.745, 1.919, 16.972], [1.439, 1.554, 13.938], [2.613, 0.459, 16.716], [6.231, 10.352, 16.852], [9.299, 2.396, 17.145], [10.256, 3.927, 19.104]]}, "notes_on_the_results": {"known_limit": "Where our DFT code holds a lanthanide's 4f shell in the core, it uses pslibrary's PAW files with an added f projector. That projector was set by agreement with VASP, so a repeat in VASP isn't wholly independent. "}, "run_times": ["melt and quench of 2 cells with the learned potential PET-MAD, 64 runs (170 atoms): 3,091 to 5,997 s each on 4 vCPUs (AMD EPYC, Intel Xeon).", "r²SCAN relaxation in our DFT code, 128 runs (170 atoms): 136 to 836 s each on 16 vCPUs (AMD EPYC, Intel Xeon).", "HSE06 single point in our DFT code, 4 runs (170 atoms): 491 to 578 s each on 16 vCPUs (AMD EPYC)."]}